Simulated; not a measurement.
{"formula": "UPt2Si2", "space_group": "P4/nmm", "property": "Bader charges", "method": {"name": "r²SCAN, with Bader's analysis of the density", "program": "our DFT code", "known_error": "In our tests on over 100 crystals, our DFT code's and VASP's mean charges of an element differed by 0.01 e in the median, and by about 0.3 e at most, in perchlorates, where our DFT code's match a calculation with all the electrons."}, "notes": ["Sites are numbered by element in the order of the structure's list, and are given only where an element's atoms differ by 0.05 e or more.", "A Bader charge is not an oxidation state: in a salt it's usually smaller, and in an alloy it also counts how the atoms share the space.", "Our own script averages the atoms' charges, and gives any maximum of the density on a bond between two like atoms of a non-metal or metalloid to those atoms.", "Electrons between the atoms, as in an electride, count as an atom's unless the density has a maximum there.", "The values leave out spin–orbit coupling.", "The remaining notes are on the crystal's structure and ground state.", "A partly filled 5f shell has several states in r²SCAN, and a calculation can end in one that is up to 0.1 eV per atom above the lowest, with another gap and another ranking of the magnetic orders. In our tests, r²SCAN's volumes for metals with moments on uranium ran from 4% too small to 7% too large.", "DFT can miss strong correlation in the 5f bands of uranium, so the real states at the Fermi level may be quite different.", "r²SCAN can give a metal moments that are too large, or that the real one lacks, and can choose the wrong order."], "caution": "The crystal's structure or ground state is in some doubt; see the notes after the results.", "values": {"mean_charges_e": {"U": 1.72, "Pt": -1.75, "Si": 0.89}, "charges_of_unlike_sites_e": {"Pt1": -1.34, "Pt2": -2.16, "Si1": 0.95, "Si2": 0.83}, "mean_basin_volumes_Å3": {"U": 20.1, "Pt": 22.4, "Si": 11.3}}, "structure": {"origin_choice": 2, "cell": {"a": 4.268, "c": 9.619}, "sites": [["U", "2c", 0.25, 0.25, 0.2535], ["Pt", "2a", 0.75, 0.25, 0], ["Pt", "2c", 0.25, 0.25, 0.62], ["Si", "2b", 0.75, 0.25, 0.5], ["Si", "2c", 0.25, 0.25, 0.8686]], "relaxed_in": "r²SCAN", "starting_structure": "a measured one from the Crystallography Open Database"}, "ground_state": {"method": "r²SCAN", "program": "our DFT code", "energy_above_hull_meV_per_atom": 0, "magnetic_order": "antiferromagnetic"}, "notes_on_the_results": {"notes": ["The remaining notes are on the crystal's structure and ground state.", "The ground state's moments on uranium are the spins alone, without the orbital moments that spin–orbit coupling brings. The real moments on uranium, and their order, may be quite different, and in many such metals they vanish.", "In its magnetic order, a distortion strains the crystal by up to 0.3%, which is averaged out in the structure that is given."]}, "run_times": {"this_property": ["Our DFT code, r²SCAN single point with Bader charges (20 atoms, 240 k-points, spin-polarised): 1.8 min on 16 vCPUs (AMD EPYC)."]}}